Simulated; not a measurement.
{"formula": "Au2InSb", "space_group": "Amm2", "property": "Mössbauer parameters", "of": {"nucleus": "121Sb"}, "method": {"name": "r²SCAN", "program": "dft", "known_error": "In our tests its isomer shifts missed 16 measured ones by 0.5 mm/s on average, and its quadrupole couplings missed 83 measured ones of various elements, three of them Sb's, by 10% in the median."}, "notes": ["The parameters are for atoms at rest. Velocities are for the γ ray of 37.13 keV. The coupling is eQVzz, for the ground level's tabulated quadrupole moment Q of −543 mb (Stone, IAEA, INDC(NDS)-0833, 2021).", "The isomer shift is against InSb, from the density at the nucleus by a straight line that is fitted to the measured shifts of 16 sites. In our tests that line put InSb itself at +0.47 mm/s, and not at zero. How well it ranks similar crystals hasn't been tested.", "Spin–orbit coupling is left out, which can move the gradients at and beside Au, In and Sb. In our tests it moved some heavy elements' by next to nothing, and Bi's in Bi₂Se₃ by over half.", "Where the asymmetry is near 1, the signs and Vzz's axis say little."], "values": {"sites": {"Sb": {"isomer_shift_mm_per_s": -3.03, "quadrupole_coupling_mm_per_s": 2.34, "Vzz_1e21_V_per_m2": -5.34, "asymmetry": 0.86, "Vzz_axis": "along a"}}}, "structure": {"cell": {"a": 4.042, "b": 4.009, "c": 10.82}, "sites": [["Au", "2a", 0, 0, 0], ["Au", "2b", 0.5, 0, 0.1969], ["In", "2a", 0, 0, 0.738], ["Sb", "2b", 0.5, 0, 0.4539]], "relaxed_in": "r²SCAN", "starting_structure": "a calculated one from the Alexandria database"}, "ground_state": {"method": "r²SCAN", "program": "dft", "energy_above_hull_meV_per_atom": 57, "magnetic_order": "none"}, "notes_on_the_results": {"notes": ["By Löwdin's projections, Sb's valence shell holds 1.84 s and 3.28 p electrons, of which the p orbital along the axis of Vzz holds 1.12 electrons, and the two across it 1.08 each on average. These counts move charge from anions to cations, so they compare only between sites with like neighbours, and to about 0.03 electron. In our tests an imbalance of under 0.2 electron followed the gradient poorly. In a few test crystals an s electron was worth about −19 mm/s of shift, and a p electron +1.", "The remaining notes are on the crystal's structure and ground state.", "The crystal lies 57 meV per atom above another structure of this formula, one built by analogy with a form of Pt₂InSb, in space group P-6m2."]}, "run_times": {"this_property": ["r²SCAN single point with electric field gradients, 2 runs (4 atoms): 13 s (4,500 k-points) and 62 s (11,760 k-points) on 16 vCPUs.", "r²SCAN single point (4 atoms, 2,496 k-points): 1.7 min on 4 vCPUs (Intel Xeon).", "Together these used 27 vCPU-minutes."]}}